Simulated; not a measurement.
{"formula": "Sr3Al2Sn2", "space_group": "Immm", "property": "electron–phonon coupling and superconductivity", "method": {"name": "Harmonic phonons and their coupling to the electrons by linear response in PBEsol, with spin–orbit coupling, and then the isotropic Eliashberg equations, with an assumed μ* of 0.13, the conventional value (arXiv:cond-mat/9604124), which we take at the phonons' root mean square energy", "program": "dft", "known_error": "In our tests on 11 heavy superconductors it gave 0.4 to 3.4 times the measured transition temperatures, and typically 0.8 times."}, "notes": ["The mesh of phonons stands for a supercell 13 Å wide. The electrons' smearing of 0.4 eV, with which the phonons were calculated, can hide a weak charge-density wave. For the sums over the Fermi surface, the phonons and their coupling were interpolated onto a much denser mesh.", "A transition temperature of zero means that none was found down to 0.1 K.", "It's in PBEsol since the DFT code's linear response in r²SCAN doesn't take spin–orbit coupling."], "caution": "Some of these results are doubtful; see the notes after them.", "structure": {"cell": {"a": 4.492, "b": 4.989, "c": 19.94}, "sites": [["Sr", "2a", 0, 0, 0], ["Sr", "4j", 0.5, 0, 0.1824], ["Al", "4i", 0, 0, 0.4367], ["Sn", "4j", 0.5, 0, 0.3592]], "relaxed_in": "r²SCAN", "starting_structure": "a measured one from the Crystallography Open Database"}, "values": {"electron_phonon_coupling_lambda": 0.28, "lambda_by_the_element_that_moves": {"Sr": 0.13, "Al": 0.08, "Sn": 0.07}, "three_lowest_branches_share_of_lambda_percent": 14, "most_strongly_coupled_share_of_the_zone_that_gives_half_of_lambda_percent": 38, "superconducting_temperature_K": 0.0, "superconducting_temperature_at_other_mu_star_K": {"0.10": 0, "0.16": 0}, "superconducting_temperature_anisotropic_K": 0.0, "sommerfeld_coefficient_with_phonon_enhancement_mJ_per_K2_per_mol_of_formula_units": 6.2, "states_of_both_spins_at_fermi_level_per_eV_per_atom": 0.29, "plasma_energy_eV": 2.3, "root_mean_square_fermi_speed_1e6_m_per_s": 0.47, "coupling_weighted_logarithmic_mean_phonon_energy_meV": 13, "coupling_weighted_root_mean_square_phonon_energy_meV": 16, "lambda_times_mean_square_phonon_energy_meV2": 69, "phonon_energy_below_which_half_of_lambda_lies_meV": 12, "highest_phonon_energy_meV": 48}, "ground_state": {"method": "r²SCAN", "program": "dft", "energy_above_hull_meV_per_atom": 0, "magnetic_order": "none"}, "notes_on_the_results": {"notes": ["The values aren't for the structure given, but for the one to which it relaxes again in PBEsol without spin–orbit coupling, where its volume is 3.4% smaller.", "With an eighth of the points on the mesh for the Fermi surface, λ comes out 17% higher. That is usually mostly the coarser mesh's own error, and no error bar. The full mesh's density of states is within 3% of the converged one. The phonons' own mesh wasn't refined. The phonons were calculated directly at none of the wavevectors that would double the primitive cell, so an instability there could be missed."]}, "run_times": {"this_property": ["PBEsol single point, 2 runs (7 atoms): 6 s (48 k-points) and 17 s (480 k-points) on 4 vCPUs (AMD EPYC).", "PBEsol relaxation (7 atoms, 160 k-points, 6 steps): 19 s on 4 vCPUs (AMD EPYC).", "PBEsol+SOC DFPT electron–phonon coupling with its ground state, Boltzmann resistivity and Eliashberg equations (7 atoms, 72 k-points, 9-point q-mesh, 1,944-point fine k- and q-mesh): 44 min on 60 vCPUs (AMD EPYC).", "Together these used 44 vCPU-hours."]}}